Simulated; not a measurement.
{"material": "amorphous Hf₇₀Sr₃₀ oxide", "nominal_atomic_percent": {"Hf": 25.93, "O": 62.96, "Sr": 11.11}, "how_its_cells_were_made": "The learned potential PET-MAD-S 1.6 cooled 6 melts of about 100 atoms (starting temperature 4400 to 4500 K) at 96 to 99 K/ps, with its pressure corrected to DFT's, to 45% of their starting temperature, and then to 300 K in a few ps. VASP, in r²SCAN+rVV10 without spin, then relaxed each glass's atoms and volume at 0 K. Springs kept the hot anions from pairing. So fast a quench leaves more disorder than a real glass has, and the composition may really crystallise or unmix.", "cell": "Number 4 of 6. One cell's values scatter about the glass's.", "atoms_in_the_cell": {"Hf": 26, "O": 63, "Sr": 11}, "structure": {"method": "A learned potential's quench, last relaxed in r²SCAN+rVV10 by our DFT code.", "cubic_cell_side_angstrom": 11.194, "positions_angstrom": {"Hf": [[0.71, 0.27, 7.43], [6.69, 5.93, 2.53], [8.28, 7.53, 5.88], [3.34, 0.58, 2.01], [4.31, 3.16, 10.99], [5.57, 2.5, 7.82], [8.41, 0.57, 5.71], [1.18, 5.8, 10.32], [5.52, 9.45, 1.36], [9.7, 6.58, 0.77], [9.94, 8.87, 9.22], [0.95, 0.55, 10.7], [0.1, 6.43, 3.62], [4.31, 6.4, 0.28], [0.68, 9.02, 5.48], [9.35, 4.11, 4.08], [9.44, 1.3, 1.87], [1.91, 8.68, 8.73], [10.34, 3.24, 9.81], [9.2, 9.62, 3.1], [3.85, 5.91, 8.47], [3.55, 0.96, 5.81], [3.32, 6.81, 3.42], [4.19, 8.43, 6.42], [8.51, 3.5, 7.24], [6.13, 9.74, 4.52]], "O": [[4.35, 6.35, 6.65], [5.36, 6.56, 9.71], [10.32, 7.6, 5.27], [6.67, 4.24, 7.67], [10.09, 7.89, 2.41], [1.7, 1.76, 6.42], [0.97, 3.79, 10.43], [5.47, 4.68, 0.56], [8.62, 10.22, 8.87], [4.0, 1.24, 7.79], [8.51, 5.28, 6.03], [5.78, 7.45, 1.3], [6.34, 8.34, 6.38], [10.07, 5.21, 10.43], [4.54, 10.37, 5.83], [4.29, 3.98, 8.86], [0.27, 9.81, 10.49], [3.21, 7.51, 1.63], [2.14, 7.99, 6.8], [4.33, 2.23, 1.57], [2.94, 1.23, 3.86], [2.83, 7.16, 10.02], [1.32, 0.48, 1.58], [1.84, 5.45, 3.28], [4.5, 8.23, 4.34], [10.07, 5.27, 2.51], [7.13, 9.47, 2.7], [0.36, 7.36, 9.21], [10.42, 2.72, 3.0], [3.62, 10.15, 0.77], [8.9, 7.61, 7.79], [6.22, 10.08, 10.88], [1.6, 7.9, 4.05], [4.89, 2.64, 5.84], [4.04, 8.85, 8.39], [1.88, 10.58, 5.88], [7.95, 5.77, 1.05], [9.56, 10.56, 1.42], [7.39, 4.23, 3.48], [2.99, 4.86, 0.07], [10.93, 4.99, 4.93], [8.89, 2.59, 5.43], [7.38, 6.95, 4.09], [10.42, 3.79, 7.85], [7.4, 1.62, 7.31], [9.06, 0.5, 3.74], [0.2, 1.49, 8.99], [8.42, 3.02, 9.35], [7.7, 1.8, 1.35], [0.17, 9.4, 7.6], [4.82, 5.51, 3.25], [2.0, 10.73, 8.97], [11.12, 9.94, 3.88], [10.31, 0.28, 6.3], [10.47, 1.75, 0.12], [4.95, 10.78, 2.89], [1.94, 5.36, 8.33], [8.26, 9.55, 5.12], [5.63, 2.03, 9.91], [0.62, 6.53, 0.89], [8.96, 7.9, 10.66], [2.74, 1.67, 10.69], [6.6, 0.43, 4.89]], "Sr": [[5.89, 4.97, 5.46], [11.0, 6.01, 7.16], [7.77, 0.77, 10.26], [1.15, 3.75, 1.73], [6.14, 2.1, 3.19], [7.26, 4.98, 10.12], [4.26, 11.05, 9.71], [0.49, 1.08, 4.3], [2.12, 3.0, 8.36], [6.76, 8.53, 9.0], [1.1, 9.01, 1.58]]}}, "density": {"method": "The volume that VASP's r²SCAN+rVV10 gave after the learned potential's quench.", "known_error": "It was 4% from the measured density (root mean square) in 45 oxide glasses and dense films.", "g_per_cm3": 7.83}, "thermal_conductivity": {"method": "Calculated by the harmonic theory of Allen and Feldman, in r²SCAN+rVV10 without spin, by our plane-wave PAW DFT code. That relaxed the cell's atoms again at its volume, to 0.003 eV/Å, and found its force constants by perturbation theory, at 500 eV and Γ. They were interpolated to 4×4×4 wavevectors, with the long-ranged forces of the Born charges. A mode's diffusivity sums its couplings to the others by the heat flux, and we gave that sum's delta function a Gaussian's standard deviation of 1 meV, which is four spacings of the lower half of the modes. The modes have Bose–Einstein statistics, and the structure is frozen at every temperature. Anharmonicity, the long free paths of sound waves, any electrons' heat and a film's interfaces are left out.", "known_error": "It usually reads low, and it failed its check on films. For about 55 bulk oxide glasses at room temperature, it gave a median 0.8 of the measured value, and 0.65 to 1.1 for eight in ten. About a quarter of those were measured as diffusivities, which we multiplied by our own heat capacities. For 19 oxide and nitride films the median was 0.8 too, but that range was 0.5 to 1.6, and it predicted the changes between one laboratory's films no better than assuming none. In–Zn and In–Ga–Zn oxides read 0.45 to 0.75, and no oxide of Hf or Zr could be checked. Other temperatures are nearly unchecked, and the cold values can be much lower still, as Si₃N₄'s was at 100 K.", "at_300_k_w_per_m_k": 0.738, "along_x_y_and_z_at_300_k_w_per_m_k": [0.756, 0.695, 0.762], "by_temperature_w_per_m_k": {"100 K": 0.403, "150 K": 0.532, "200 K": 0.626, "250 K": 0.691, "300 K": 0.738, "400 K": 0.795, "500 K": 0.826, "600 K": 0.844}}, "dielectric_response": {"method": "Perturbation theory in r²SCAN+rVV10 by our DFT code, on a shifted 2×2×2 mesh, with the ions' part from the harmonic modes at Γ. One soft mode can dominate that part in a cell.", "known_error": "These weren't themselves checked against measurements. In 356 oxide cells both constants were a median 2% above those of a method in VASP, whose static constant erred by about 25% against measured oxides. That one was 1.6 to 1.8 times too high for five of nine films with much La or Zr, and only 0.4 to 0.6 of the four highest measured constants, those of Nb₂O₅, SrTa₂O₆, LaLuO₃ and a bismuth borate.", "electronic_dielectric_constant": 3.89, "static_dielectric_constant": 17.7, "mean_born_charges_e": {"Hf": 4.75, "O": -2.41, "Sr": 2.55}}, "run_times": ["r²SCAN+rVV10 relaxation, perturbation theory with a field and Allen–Feldman sums in our DFT code (100 atoms): 935 s on 16 vCPUs (AMD EPYC)."]}